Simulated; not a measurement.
{"formula": "BaCa5Te6", "space_group": "C2/m", "property": "point defect", "of": {"defect": "interstitial Ba"}, "method": {"name": "r²SCAN+rVV10 supercell at one k-point, searched from several starting structures in PBEsol, corrected for its size, and set against HSE06's band edges", "program": "VASP 6.6.1, with our DFT code for the band edges and the permittivity, and pydefect 0.10.1 for the correction"}, "notes": ["Charges from +2 to 0 were calculated, in a supercell of 48 atoms whose images lie 12.1 Å apart. There, at one mean-value k-point, away from Γ, VASP relaxed nine defect structures with PBEsol, and then, with r²SCAN+rVV10, the best at each charge that the defect held. A relaxation stops, often at its first step in the second functional, once it is predicted to gain under 4 meV more in the first or 8 meV in the second, and that gain is counted. One that runs out of steps may have up to 50 meV left. The size correction (after Kumagai and Oba) uses a static permittivity of 11.7 to 12.0 by axis.", "The remaining notes are on the crystal's structure and ground state.", "The gap in r²SCAN+rVV10 is typically 20 to 30% too narrow, by our tests.", "With spin–orbit coupling a gap in r²SCAN+rVV10 is usually too narrow, so it needn't be nearer the real one than the gap without."], "caution": "Some of these results are doubtful; see the notes after them.", "values": {"host_band_gap_eV": 2.26, "stable_charges": [2, 1, 0], "further_charges_may_be_stable": true, "transition_levels": [{"charges": "+2/+1", "above_valence_band_eV": 1.95, "below_conduction_band_eV": 0.31}, {"charges": "+1/0", "above_valence_band_eV": 2.04, "below_conduction_band_eV": 0.22}], "formation_energy_with_fermi_level_at_valence_band_top_eV": {"+2": 1.2, "+1": 3.15, "0": 5.19}, "formation_energy_with_fermi_level_in_mid_gap_eV": 3.46, "growth_for_these_energies": {"favours_the_defect": "most", "chemical_potentials_from_elements_at_0_K_eV": {"Ba": -0.37}, "in_equilibrium_with": ["the phases into which the crystal would decompose, in its place", "elemental Ca", "solid BaTe from the Materials Project", "solid CaTe from the Materials Project"]}, "opposite_growth": {"chemical_potentials_from_elements_at_0_K_eV": {"Ba": -4.16}, "in_equilibrium_with": ["the phases into which the crystal would decompose, in its place", "solid BaTe from the Materials Project", "solid BaTe₂ from the Materials Project"], "adds_to_formation_energy_eV": 3.78}, "unpaired_electrons": {"+2": 0, "+1": 1, "0": 2}}, "structure": {"cell": {"a": 7.926, "b": 13.724, "c": 7.918, "beta": 109.57}, "sites": [["Ba", "2a", 0, 0, 0], ["Ca", "2d", 0, 0.5, 0.5], ["Ca", "4g", 0, 0.3323, 0], ["Ca", "4h", 0, 0.1632, 0.5], ["Te", "4i", 0.2622, 0, 0.7416], ["Te", "8j", 0.2391, 0.3257, 0.7414]], "relaxed_in": "r²SCAN+rVV10", "starting_structure": "a calculated one from the Alexandria database"}, "ground_state": {"method": "r²SCAN+rVV10", "program": "our DFT code", "energy_above_hull_meV_per_atom": 25, "magnetic_order": "none"}, "notes_on_the_results": {"notes": ["Aligned by the mean electrostatic potential, HSE06's valence-band top lies 0.24 eV below r²SCAN+rVV10's, and its conduction-band bottom 0.18 eV above r²SCAN+rVV10's, whose gap is 1.84 eV with the supercell's settings. These values leave out spin–orbit coupling, which narrows the ground state's gap by 0.26 eV. Unless it is said below, a deep level stays put while those edges move, so its depth changes by that edge's shift.", "At a charge of +1 the electron has a wide orbital made of the band's own states, so that electron's energy is counted from the conduction-band bottom, and moves with it from r²SCAN to HSE06.", "At a charge of +2, it has 4 Te at 3.05 to 3.12 Å and 4 Ca at 3.32 to 3.50 Å, and 2 Ca atoms have moved 0.7 Å away from it. At a charge of +1, with one unpaired electron and 38% of the atoms' spin on one Ba and one Ca, it has 4 Te at 3.05 to 3.20 Å and 4 Ca at 3.16 to 3.54 Å, and 2 Ca atoms have moved 0.6 to 0.8 Å away from it. At a charge of 0, with two unpaired electrons and 33% of the atoms' spin on one Ba, it has 4 Te at 3.10 to 3.17 Å, 3 Ca at 3.13 to 3.18 Å and 1 Ba at 3.20 Å.", "These energies put the crystal 25 meV per atom above its competing phases of other formulas, which is within the functional's error, so it is taken as level with them, which narrows the chemical potentials' range or fixes them. From its element at 0 K, whatever else that would form, it costs 0.37 eV less.", "The following capture's numbers are only for information, and aren't settled, since a carrier has a wide orbital, which so small a cell confines. At a charge of +1 the defect can capture a hole from the valence-band top, which frees 1.95 eV. The atoms then move, by 8.1 amu^½ Å in mass-weighted distance, and give 0.15 eV to phonons, so the emission peaks at 1.81 eV. Of that relaxation, 0.09 eV is the correction for the cell's size, mostly for the ions' polarisation beyond it. The motion and its forces are only those within the cell. They relax too little within the cell for the phonons' energy to be told from noise, but by a classical estimate the band is 0.21 eV wide at half its height at 300 K. As it came, that energy is 22 meV, for a Huang–Rhys factor of 6.6, which is only for information. The two states' parabolas cross 5.6 eV up, which is the classical barrier to capture without light. Any error in HSE06's gap passes into these energies.", "No run was made at a negative charge, since the search stops where PBEsol shows no level of the defect's own for more electrons, so such a state isn't ruled out.", "The charge +1 is stable by only 0.04 eV, which is within this method's error, so it may not be stable at all. Each charge's spin was chosen at a k-point that splits degenerate levels, and in PBEsol unless another came close there, so a higher one may be the true one. Only its likeliest places were calculated, so a lower one may have been missed. Only the nearest neighbours are listed, so longer bonds may be left out."], "on_the_method": {"known_error": "This sort of defect wasn't checked systematically, but donors' levels deeper than 0.1 eV were 0.4 eV from measured ones on average, and anion vacancies' 0.6 eV; formation energies were 0.5 eV off for Schottky and Frenkel pairs, nearly all in halides, and a like calculation of neutral oxygen vacancies was 0.8 eV off."}}, "run_times": {"this_property": ["Our DFT code, r²SCAN single point, 2 runs (12 atoms): 14 s (3×3×3 k-mesh) and 36 s (96 k-points) on 4 vCPUs (AMD EPYC).", "Our DFT code, r²SCAN single point with band energies, 2 runs (12 atoms, 3×3×3 k-mesh): 14 s (bands at 52 k-points) and 16 s (bands at 80 k-points) on 16 vCPUs (AMD EPYC).", "Our DFT code, r²SCAN single point with band energies (12 atoms, 3×3×3 k-mesh, bands at 26 k-points): 26 s on 4 vCPUs (AMD EPYC).", "Our DFT code, HSE06 single point with band energies, 2 runs (12 atoms, 3×3×3 k-mesh): 2.3 min (bands at 1 k-point) and 3.0 min (bands at 3 k-points) on 16 vCPUs (Intel Xeon).", "Our DFT code, r²SCAN single point with band energies (12 atoms, 60 k-points, bands at 4 k-points): 8 s on 4 vCPUs (AMD EPYC).", "Our DFT code, r²SCAN DFPT Γ-point phonons, permittivity and Born charges with their ground state (12 atoms, 36 k-points, further k-points of its own for the field's response): 2.3 min on 16 vCPUs (Intel Xeon).", "pydefect, finite-size charge corrections, 10 runs: 1 to 2 s each on 4 vCPUs (AMD EPYC), summing to 14 s.", "Its runs, timed or not, include those on the perfect crystal, and any on an element, but not those behind its hull of competing phases."]}}